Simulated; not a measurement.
{"formula": "Ca2Ge2Bi", "space_group": "Cmmm", "property": "relaxed structure and formation energy", "method": {"name": "r²SCAN+rVV10", "program": "dft"}, "notes": ["A learned potential took the relaxation's first steps, and DFT finished it. No distortion of lower symmetry was looked for, except any that an order of spins or orbitals brings, so the crystal may be unstable against one.", "The values with spin–orbit coupling rest on a further run, with no atom moved. All the others leave it out.", "The hull is built from a list of measured and predicted phases of these elements, in the same method. Most of those were relaxed by a learned potential and then loosely by DFT, which in a few left the potential's cell as it was.", "Without spin–orbit coupling, which lowers free atoms of Tl, Pb, Bi and Po, the cohesive energy is too high.", "The states at the Fermi level are averaged over about 0.1 eV.", "The formation energy is relative to fcc Ca, diamond Ge and rhombohedral Bi.", "Our list of phases has no other structure of this formula, so none was compared."], "caution": "Some of these results are doubtful; see the notes after them.", "structure": {"cell": {"a": 3.994, "b": 14.809, "c": 4.331}, "sites": [["Ca", "4i", 0, 0.1329, 0], ["Ge", "4j", 0, 0.3003, 0.5], ["Bi", "2c", 0.5, 0, 0.5]], "relaxed_in": "r²SCAN+rVV10", "before_relaxation": {"source": "a calculated one from the Alexandria database", "space_group": "Cmmm", "cell": {"a": 4.036, "b": 15.065, "c": 4.37}, "sites": [["Ca", "4i", 0, 0.1335, 0], ["Ge", "4j", 0, 0.3011, 0.5], ["Bi", "2c", 0.5, 0, 0.5]]}}, "values": {"formation_energy_eV_per_atom": -0.657, "energy_above_hull_meV_per_atom": 63, "cohesive_energy_eV_per_atom": 3.68, "band_gap_eV": 0.0, "states_at_fermi_level_per_eV_per_atom": 0.35, "unenhanced_sommerfeld_coefficient_mJ_per_K2_per_mol_of_atoms": 0.82, "density_g_per_cm3": 5.63, "volume_Å3_per_atom": 25.62, "magnetic_order": "none", "formation_energy_with_spin_orbit_eV_per_atom": -0.656, "band_gap_with_spin_orbit_eV": 0.0, "states_at_fermi_level_with_spin_orbit_per_eV_per_atom": 0.35, "dimensions_of_bonding": 3, "is_polar": false, "nearest_neighbours_Å": {"Ge–Ge": 2.49, "Ge–Bi": 2.96, "Ca–Ge": 3.11}, "neighbours": {"Ca": "6 Ge (4 at 3.11 and 2 at 3.29 Å), 4 Bi at 3.54 Å and 5 Ca (1 at 3.94, 2 at 3.99 and 2 at 4.00 Å)", "Ge": "2 Ge at 2.49 Å (107° apart), 1 Bi at 2.96 Å and 6 Ca (4 at 3.11 and 2 at 3.29 Å)", "Bi": "2 Ge at 2.96 Å (180° apart) and 8 Ca at 3.54 Å"}, "shortest_distances_of_other_pairs_Å": {"Bi–Bi": 3.99}, "lowest_mixture_of_other_formulas": [{"formula": "CaGe2", "space_group": "R-3m", "share_of_atoms": 0.54, "formation_energy_eV_per_atom": -0.571, "structure_is_from": "the Materials Project"}, {"formula": "Ca11Bi10", "space_group": "I4/mmm", "share_of_atoms": 0.42, "formation_energy_eV_per_atom": -0.98, "structure_is_from": "the Materials Project"}, {"formula": "Ge", "share_of_atoms": 0.04}], "energy_above_that_mixture_meV_per_atom": 63}, "notes_on_the_results": {"notes": ["In a separate calculation of its elastic constants at 0 K, a strain lowered the structure's energy, so it came out mechanically unstable. These values are for it undistorted.", "No lower state came from starting with parallel or opposed spins."], "on_the_method": {"known_error": "On compounds with a large volume per atom in our tests, it missed measured formation enthalpies by 0.06 eV per atom and volumes by 1.7% on average. Its competing phases and elements may have used any of our builds. Put on one zero, their energies agreed within 0.13 meV per atom in nine of ten, but about one magnetic run in fifty ended in another state."}}, "run_times": {"relaxation_and_ground_state": ["The learned potential PET-MAD, first guess at the structure, which DFT may not use (5 atoms): 13 s on 4 vCPUs (AMD EPYC).", "r²SCAN+rVV10 single point, 6 runs (5 atoms): from 6 s (280 k-points, light settings) to 12 s (720 k-points) on 4 vCPUs (AMD EPYC), summing to 53 s.", "r²SCAN+rVV10 single point, 4 runs (10 atoms, spin-polarised, light settings): from 8 s to 10 s (both of those: 144 k-points) on 16 vCPUs (AMD EPYC), summing to 35 s.", "r²SCAN+rVV10 relaxation (5 atoms, 270 k-points, 7 steps): 9 s on 16 vCPUs (AMD EPYC).", "r²SCAN+rVV10 single point with band energies (5 atoms, 336 k-points, bands at 302 k-points): 7 s on 16 vCPUs (AMD EPYC).", "r²SCAN+rVV10 single point with density of states (5 atoms, 189 k-points, 1,512-point k-mesh for the density of states): 7 s on 16 vCPUs (AMD EPYC).", "r²SCAN+rVV10+SOC single point with density of states (5 atoms, 189 k-points, 1,512-point k-mesh for the density of states): 18 s on 16 vCPUs (AMD EPYC).", "Together these used 25 vCPU-minutes."]}}